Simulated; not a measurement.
{"material": "amorphous SiO₂/largely crystalline HfO₂ with an oxide layer of Y, at 10.9×10¹⁴ cations/cm²", "family": "thinner and thicker dipole layers between amorphous silica and largely crystalline hafnia", "design": {"dopant": "Y", "codopant": null, "share": 50, "cations": 12}, "added_cations_1e14_per_cm2": {"Y": 10.88}, "method": "Learned potentials made this structure. NEP89 quenched the two films, and PET-MAD relaxed them, and then, with every mass set to 25 u, melted the middle of the stack at 5000 K, held it at 3200 K for 4.5 ps, cooled it to 1400 K in 9 ps and then to 100 K, and relaxed it. r²SCAN at 500 eV (PAW, Γ point, dipole correction) then relaxed it for up to 12 steps, towards 0.12 eV/Å. Atoms tagged 0 stayed where the potentials put them, and those tagged 2 moved as one body. The undoped stacks' and crystalline oxides' values were calculated beforehand in the DFT code, with the same PAW files. A threshold shift is the vacuum step of a blank, which is the same stack with a layer of HfO₂, less this stack's. The blank's layer has as many cations as this one. What HSE06 adds to the blank is taken from a blank with eight. No cell was tested for whether bonds still join the silica to the hafnia.", "check_against_measurements": "At this dose the method failed its check. With La, Al and Y, mean shifts from the blank were 0.37 V off, where predicting no shift gives 0.29, though the three came out in the measured order. From the stack with no layer, which wasn't the check's zero, they were 0.20 V off. The measured values were interpolated or scaled from other doses, and the other elements and quantities are unchecked at this one. Measured with Y alone, in other stacks: −0.14 V for 0.1 nm of its oxide, and −0.22 V for 0.7 nm (Zheng et al., IEEE Transactions on Electron Devices, 2022).", "limits": "There is no silicon channel, gate metal or fixed charge, and the layer was put at the interface by hand. The potentials have no explicit long-range electrostatics. PET-MAD's energies favour large dipoles more than r²SCAN's do, so it probably exaggerates differences between layers. The slab's free faces can set its gap. The melt's height is fixed by an assumed volume for each oxide, which the added thickness mostly repeats.", "note": "This is one small glass. Its step scatters from glass to glass by 0.6 to 1.2 V, depending on the layer, so only the mean of many is a prediction. A state's shares are as the DFT code divides it among the atoms, and another division would give other shares.", "zero_of_the_shifts": "The blank only adds HfO₂ to HfO₂, which should shift nothing, yet its vacuum step lies 0.41 ± 0.05 V from that of the stack with no layer, for an unknown cause. So the zero of these shifts is unsure by about that much, and those from the blank were mostly more negative than the measured ones.", "threshold_shift_of_all_cells_V": {"mean": -0.667, "standard_error": 0.079, "cells": 128, "mean_from_the_stack_with_no_layer": -0.257}, "r2SCAN": {"vacuum_step_hafnia_less_silica_eV": -1.566, "slab_gap_eV": 3.516, "highest_filled_state_shares": {"O": 0.94, "Si": 0.0, "Hf": 0.05, "Y": 0.01}, "lowest_empty_state_shares": {"O": 0.46, "Si": 0.0, "Hf": 0.53, "Y": 0.01}, "threshold_shift_V": 0.017, "largest_force_left_eV_per_angstrom": 0.169, "dopants": {"Y": {"effective_coordination_number": 5.18, "oxygen_bond_angstrom": 2.251, "share_of_its_oxygens_on_Si": 0.49, "share_of_its_oxygens_on_Hf": 0.49}}, "Si_O_Si_bridges": 39, "oxygens_on_one_Si": 18, "O_O_bonds": 0}, "structure_from_the_learned_potentials": {"cell_angstrom": [10.5, 10.5, 31.0], "elements": "O Si O Si O O O Si O O Si Si O O Si Si O Si O Si O O O O O O Si O O Si Si O Si O O O O O O O O O Si O Si Si Si Si O O O O O O O O Si Si O O O O Si Si O O Si O O O O Si O O Hf O Hf O O O O O O O Hf Hf O Hf O O O O O O O O O O O Hf O Hf O O O Hf Hf O Hf O Hf O O O O Hf O O O O O Hf Hf Hf O Hf O Hf O O O O O Hf Hf O Hf Hf Hf O Hf O Hf O O O Y Y O Y Y O O O O Y Y O O O Y Y O O Y Y O O O O O Y O Y", "tags": "100110101110011100010110001110011100100000011001011110001000101100111110121121111111111222122111222222212111222122212121222111112221211222211122111111111111111111111111111111", "positions_angstrom": [[3.888, 0.669, 10.923], [8.084, 5.656, 6.925], [2.458, 1.23, 8.121], [9.637, 9.515, 12.833], [4.02, 6.217, 10.289], [4.621, 7.228, 5.83], [2.761, 2.943, 10.128], [8.967, 0.831, 7.509], [5.946, 7.099, 15.549], [6.017, 7.985, 10.718], [0.818, 1.339, 12.34], [7.81, 8.662, 7.126], [7.625, 8.585, 8.759], [6.417, 5.313, 11.248], [3.197, 6.791, 11.588], [6.605, 9.205, 9.859], [8.011, 5.58, 8.553], [2.859, 3.557, 6.092], [8.404, 7.239, 6.598], [6.844, 6.81, 11.467], [5.014, 1.647, 7.567], [8.372, 6.94, 10.905], [5.719, 0.016, 13.253], [6.356, 9.006, 6.494], [0.539, 3.223, 8.289], [4.599, 8.04, 8.293], [4.154, 2.21, 10.736], [9.431, 4.617, 10.849], [6.701, 7.17, 13.092], [5.016, 5.669, 6.244], [3.93, 6.607, 8.719], [7.239, 10.238, 10.933], [1.231, 7.367, 9.547], [3.309, 5.784, 12.878], [9.648, 1.973, 6.56], [4.716, 5.544, 7.822], [0.969, 0.738, 10.838], [10.43, 6.488, 9.277], [6.643, 5.344, 6.16], [5.637, 10.237, 9.083], [2.336, 6.854, 8.477], [2.965, 3.714, 7.703], [6.07, 1.26, 8.714], [7.55, 1.766, 12.524], [6.884, 6.284, 14.454], [10.417, 3.417, 6.77], [4.815, 8.59, 6.764], [7.115, 0.267, 12.448], [9.85, 0.458, 8.803], [9.707, 9.442, 11.196], [9.795, 10.466, 17.577], [10.305, 0.455, 13.208], [1.66, 6.936, 11.05], [3.967, 4.629, 5.497], [7.546, 1.38, 8.067], [0.984, 8.976, 9.369], [9.158, 1.424, 18.025], [3.644, 0.997, 6.979], [3.87, 9.921, 6.549], [9.304, 4.615, 6.54], [4.37, 3.04, 12.134], [1.226, 3.705, 5.788], [9.035, 5.882, 9.851], [9.904, 4.238, 12.378], [8.76, 9.914, 6.721], [3.258, 1.998, 5.732], [0.08, 10.148, 10.01], [10.382, 2.229, 18.785], [5.643, 2.313, 9.939], [8.669, 3.998, 13.366], [10.309, 8.324, 13.599], [2.073, 2.758, 8.655], [2.964, 3.633, 20.841], [3.262, 9.184, 23.681], [3.65, 1.627, 21.021], [7.251, 5.814, 19.97], [1.51, 8.069, 23.967], [5.362, 10.274, 16.766], [10.157, 5.504, 16.847], [7.382, 9.152, 20.289], [0.382, 2.903, 12.209], [1.167, 5.136, 21.684], [4.882, 8.205, 21.888], [10.177, 7.429, 19.298], [0.273, 10.447, 21.815], [3.254, 5.424, 21.64], [5.226, 5.53, 21.496], [10.261, 0.156, 25.07], [8.509, 4.254, 25.496], [5.008, 4.253, 25.503], [1.14, 8.26, 21.872], [8.512, 1.448, 25.445], [1.513, 9.508, 25.494], [2.786, 6.743, 20.189], [4.051, 8.893, 14.737], [10.494, 9.91, 19.99], [10.26, 9.184, 23.68], [8.509, 9.506, 25.496], [5.01, 6.696, 25.446], [3.262, 5.404, 25.072], [10.257, 1.406, 23.485], [3.262, 0.153, 25.072], [1.507, 6.698, 25.439], [8.834, 0.136, 21.848], [1.506, 1.449, 25.442], [6.611, 7.465, 21.061], [0.934, 3.63, 20.119], [3.392, 1.746, 19.026], [6.761, 0.154, 25.072], [3.263, 3.934, 23.681], [8.509, 2.818, 23.97], [8.601, 7.47, 21.846], [6.756, 3.935, 23.682], [3.262, 1.407, 23.49], [5.011, 9.505, 25.499], [2.952, 3.142, 17.01], [6.755, 6.658, 23.49], [1.841, 7.361, 15.893], [6.758, 9.185, 23.68], [1.881, 4.255, 18.422], [10.26, 6.656, 23.486], [8.509, 8.069, 23.97], [6.759, 5.403, 25.074], [10.406, 6.729, 21.295], [5.18, 2.778, 21.925], [8.864, 9.153, 18.977], [6.579, 2.845, 19.734], [3.631, 8.584, 20.28], [1.513, 4.256, 25.496], [3.262, 6.657, 23.488], [5.014, 1.448, 25.448], [9.892, 4.957, 19.959], [8.512, 6.695, 25.44], [8.944, 5.895, 18.384], [6.674, 4.106, 21.163], [10.261, 3.932, 23.68], [5.01, 8.067, 23.971], [1.512, 2.818, 23.968], [10.261, 5.404, 25.069], [5.284, 7.84, 19.402], [7.257, 1.057, 21.125], [8.02, 0.803, 19.099], [5.009, 2.817, 23.972], [6.759, 1.409, 23.488], [1.156, 1.824, 21.204], [3.635, 8.226, 12.057], [3.243, 9.768, 16.492], [6.178, 9.299, 15.03], [7.979, 7.676, 17.887], [1.479, 0.493, 18.831], [6.516, 3.618, 12.444], [6.328, 4.759, 14.423], [2.29, 1.23, 16.718], [0.498, 5.151, 13.184], [8.072, 9.725, 13.354], [3.677, 6.506, 15.054], [5.674, 1.491, 18.256], [2.657, 10.303, 20.867], [8.391, 2.206, 16.857], [2.209, 1.42, 13.152], [8.292, 4.044, 15.698], [2.454, 3.758, 13.173], [2.625, 8.95, 18.428], [5.332, 0.543, 20.491], [3.628, 10.159, 12.719], [0.057, 6.621, 14.791], [3.86, 6.107, 17.206], [4.846, 3.028, 17.05], [7.442, 4.968, 17.406], [2.712, 4.186, 15.275], [8.164, 2.848, 21.831], [1.89, 6.546, 17.975], [8.396, 6.285, 14.952], [5.893, 6.447, 17.85]]}, "structure_after_r2SCAN": {"cell_angstrom": [10.5, 10.5, 31.0], "elements": "O Si O Si O O O Si O O Si Si O O Si Si O Si O Si O O O O O O Si O O Si Si O Si O O O O O O O O O Si O Si Si Si Si O O O O O O O O Si Si O O O O Si Si O O Si O O O O Si O O Hf O Hf O O O O O O O Hf Hf O Hf O O O O O O O O O O O Hf O Hf O O O Hf Hf O Hf O Hf O O O O Hf O O O O O Hf Hf Hf O Hf O Hf O O O O O Hf Hf O Hf Hf Hf O Hf O Hf O O O Y Y O Y Y O O O O Y Y O O O Y Y O O Y Y O O O O O Y O Y", "tags": "100110101110011100010110001110011100100000011001011110001000101100111110121121111111111222122111222222212111222122212121222111112221211222211122111111111111111111111111111111", "positions_angstrom": [[3.941, 0.75, 10.811], [8.084, 5.656, 6.925], [2.458, 1.23, 8.121], [9.74, 9.575, 12.854], [4.046, 6.249, 10.282], [4.621, 7.228, 5.83], [2.769, 3.002, 10.116], [8.967, 0.831, 7.509], [6.291, 7.206, 15.509], [6.067, 8.143, 10.819], [0.907, 1.388, 12.282], [7.81, 8.662, 7.126], [7.625, 8.585, 8.759], [6.435, 5.512, 11.223], [3.187, 6.874, 11.528], [6.658, 9.271, 9.85], [8.011, 5.58, 8.553], [2.859, 3.557, 6.092], [8.404, 7.239, 6.598], [6.958, 6.966, 11.473], [5.014, 1.647, 7.567], [8.45, 7.04, 10.844], [5.849, 0.168, 13.104], [6.356, 9.006, 6.494], [0.539, 3.223, 8.289], [4.599, 8.04, 8.293], [4.187, 2.292, 10.682], [9.345, 4.635, 10.873], [7.002, 7.339, 13.088], [5.016, 5.669, 6.244], [3.93, 6.607, 8.719], [7.386, 10.351, 10.808], [1.225, 7.37, 9.536], [3.34, 5.897, 12.819], [9.648, 1.973, 6.56], [4.716, 5.544, 7.822], [1.012, 0.784, 10.779], [10.43, 6.488, 9.277], [6.643, 5.344, 6.16], [5.637, 10.237, 9.083], [2.336, 6.854, 8.477], [2.965, 3.714, 7.703], [6.07, 1.26, 8.714], [7.695, 1.893, 12.331], [7.149, 6.357, 14.386], [10.417, 3.417, 6.77], [4.815, 8.59, 6.764], [7.248, 0.4, 12.317], [9.85, 0.458, 8.803], [9.795, 9.468, 11.227], [10.008, 10.535, 17.364], [10.498, 0.467, 13.229], [1.637, 6.903, 11.028], [3.967, 4.629, 5.497], [7.546, 1.38, 8.067], [0.984, 8.976, 9.369], [9.372, 1.474, 17.844], [3.644, 0.997, 6.979], [3.87, 9.921, 6.549], [9.304, 4.615, 6.54], [4.44, 3.139, 12.052], [1.226, 3.705, 5.788], [9.036, 5.9, 9.841], [9.88, 4.229, 12.392], [8.76, 9.914, 6.721], [3.258, 1.998, 5.732], [0.112, 10.17, 10.0], [10.607, 2.331, 18.505], [5.691, 2.383, 9.901], [8.625, 3.975, 13.356], [10.291, 8.369, 13.695], [2.073, 2.758, 8.655], [3.268, 3.746, 20.573], [3.526, 9.279, 23.442], [3.936, 1.751, 20.74], [7.526, 5.913, 19.752], [1.774, 8.165, 23.727], [5.512, 10.254, 16.568], [10.746, 6.014, 16.891], [7.609, 9.238, 20.13], [0.368, 2.913, 12.163], [1.464, 5.218, 21.458], [5.129, 8.288, 21.666], [10.313, 7.602, 19.243], [0.58, 10.553, 21.566], [3.529, 5.534, 21.406], [5.502, 5.604, 21.261], [10.524, 0.252, 24.83], [8.773, 4.35, 25.256], [5.272, 4.349, 25.263], [1.403, 8.37, 21.639], [8.776, 1.544, 25.205], [1.776, 9.604, 25.254], [3.072, 6.856, 19.972], [4.361, 8.854, 14.475], [10.77, 10.084, 19.748], [10.523, 9.28, 23.44], [8.773, 9.602, 25.256], [5.274, 6.792, 25.206], [3.525, 5.499, 24.832], [10.521, 1.502, 23.245], [3.526, 0.249, 24.832], [1.771, 6.794, 25.199], [9.113, 0.188, 21.645], [1.77, 1.545, 25.202], [6.87, 7.518, 20.878], [1.234, 3.738, 19.857], [3.732, 1.873, 18.726], [7.024, 0.25, 24.832], [3.526, 4.03, 23.441], [8.772, 2.914, 23.73], [8.846, 7.543, 21.654], [7.02, 4.031, 23.442], [3.526, 1.503, 23.25], [5.274, 9.601, 25.259], [3.381, 3.143, 16.799], [7.019, 6.753, 23.25], [2.271, 7.492, 15.685], [7.022, 9.281, 23.44], [2.202, 4.251, 18.161], [10.524, 6.752, 23.246], [8.773, 8.165, 23.73], [7.022, 5.499, 24.834], [10.663, 6.808, 21.099], [5.459, 2.834, 21.689], [9.096, 9.249, 18.825], [6.73, 2.977, 19.42], [3.915, 8.712, 20.046], [1.777, 4.352, 25.256], [3.525, 6.753, 23.248], [5.277, 1.544, 25.208], [10.203, 5.081, 19.726], [8.775, 6.791, 25.2], [9.272, 6.051, 18.167], [6.931, 4.163, 20.864], [10.525, 4.028, 23.441], [5.274, 8.163, 23.731], [1.776, 2.914, 23.728], [10.525, 5.5, 24.829], [5.555, 7.921, 19.196], [7.512, 1.077, 20.983], [8.279, 0.889, 18.975], [5.273, 2.913, 23.732], [7.022, 1.505, 23.248], [1.44, 1.953, 20.953], [3.534, 8.369, 11.864], [3.396, 9.696, 16.18], [6.408, 9.36, 14.848], [8.242, 7.798, 17.689], [1.763, 0.592, 18.549], [6.583, 3.704, 12.191], [6.256, 4.987, 14.21], [2.617, 1.279, 16.466], [0.507, 5.141, 13.141], [8.176, 9.9, 13.288], [4.06, 6.489, 14.878], [6.001, 1.444, 18.009], [2.909, 10.437, 20.595], [8.399, 2.113, 16.723], [2.334, 1.526, 13.013], [7.759, 3.788, 15.546], [2.495, 3.851, 13.056], [2.898, 9.043, 18.204], [5.579, 0.593, 20.235], [3.763, 10.246, 12.612], [0.305, 6.642, 14.764], [4.222, 6.025, 17.021], [5.334, 2.971, 16.595], [7.814, 5.018, 17.241], [2.965, 4.201, 15.116], [8.404, 2.906, 21.559], [2.259, 6.605, 17.754], [8.622, 6.068, 14.892], [6.214, 6.518, 17.715]]}, "run_times": ["melt and quench of 2 cells with the learned potential PET-MAD, 64 runs (174 atoms): 2,222 to 5,512 s each on 4 vCPUs (AMD EPYC, Intel Xeon).", "r²SCAN relaxation, 128 runs (174 atoms): 111 to 937 s each on 16 vCPUs (AMD EPYC, Intel Xeon).", "HSE06 single point, 4 runs (174 atoms): 446 to 554 s each on 16 vCPUs (AMD EPYC)."]}